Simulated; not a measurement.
{"material": "amorphous SiO₂/largely crystalline HfO₂ with an oxide layer of 75% Ca and 25% Li", "family": "dipole layers between amorphous silica and largely crystalline hafnia", "design": {"dopant": "Ca", "codopant": "Li", "share": 25}, "added_cations_1e14_per_cm2": {"Ca": 5.44, "Li": 1.81}, "method": "Learned potentials made this structure. NEP89 quenched the two films, and PET-MAD relaxed them, and then, with every mass set to 25 u, melted the middle of the stack at 5000 K, held it at 3200 K for 4.5 ps, cooled it to 1400 K in 9 ps and then to 100 K, and relaxed it. r²SCAN at 500 eV (PAW, Γ point, dipole correction) then relaxed it for up to 12 steps, towards 0.12 eV/Å. Atoms tagged 0 stayed where the potentials put them, and those tagged 2 moved as one body. The undoped stacks' and crystalline oxides' values were calculated beforehand in the DFT code, with the same PAW files. A threshold shift is the vacuum step of a blank, which is the same stack with a layer of HfO₂, less this stack's.", "check_against_measurements": "This method missed its check: for six elements, differences between mean shifts were 0.32 V off, where 0.25 was allowed and predicting no change gives 0.44. That supports a large change's direction, and not its size. The other quantities are unchecked. No measured shift was compared for Ca. No measured shift was compared for Li.", "limits": "There is no silicon channel, gate metal or fixed charge, and the layer was put at the interface by hand. The potentials have no explicit long-range electrostatics. PET-MAD's energies favour large dipoles more than r²SCAN's do, so it probably exaggerates differences between layers. The slab's free faces can set its gap. The melt's height is fixed by an assumed volume for each oxide, which the added thickness mostly repeats.", "note": "This is one small glass. Its step scatters from glass to glass by 0.6 to 1.2 V, depending on the layer, so only the mean of many is a prediction. A state's shares are as the DFT code divides it among the atoms, and another division would give other shares.", "zero_of_the_shifts": "The blank only adds HfO₂ to HfO₂, which should shift nothing, yet its vacuum step lies 0.26 ± 0.05 V from that of the stack with no layer, for an unknown cause. So the zero of these shifts is unsure by about that much, and those from the blank were mostly more negative than the measured ones.", "threshold_shift_of_all_cells_V": {"mean": -0.834, "standard_error": 0.082, "cells": 124, "mean_from_the_stack_with_no_layer": -0.563}, "r2SCAN": {"vacuum_step_hafnia_less_silica_eV": -0.851, "slab_gap_eV": 4.18, "highest_filled_state_shares": {"O": 0.93, "Si": 0.0, "Hf": 0.04, "Li": 0.02, "Ca": 0.01}, "lowest_empty_state_shares": {"O": 0.41, "Si": 0.0, "Hf": 0.58, "Li": 0.0, "Ca": 0.0}, "threshold_shift_V": -0.789, "largest_force_left_eV_per_angstrom": 0.117, "dopants": {"Ca": {"effective_coordination_number": 4.67, "oxygen_bond_angstrom": 2.363, "share_of_its_oxygens_on_Si": 0.87, "share_of_its_oxygens_on_Hf": 0.3}, "Li": {"effective_coordination_number": 3.46, "oxygen_bond_angstrom": 1.91, "share_of_its_oxygens_on_Si": 0.0, "share_of_its_oxygens_on_Hf": 1.0}}, "Si_O_Si_bridges": 40, "oxygens_on_one_Si": 17, "O_O_bonds": 0}, "HSE06_on_that_structure": {"vacuum_step_hafnia_less_silica_eV": -0.979, "slab_gap_eV": 5.248}, "structure_from_the_learned_potentials": {"cell_angstrom": [10.5, 10.5, 28.0], "elements": "O O Si O Si O Si O O O O Si O Si O O Si O O O O O O Si O O O O Si O O O Si Si Si O O Si O O Si O Si O O Si Si O O Si O Si Si O Si Si O O O O O O O O O O O Si O O Si Si O O Hf Hf O O O Hf Hf O O O O Hf Hf O Hf O Hf Hf O O O O O O O Hf Hf O O O O O O O O O Hf Hf O O O Hf Hf O O Hf O Hf O O O O Hf O Hf Hf O Hf Hf O O O O O Hf O Hf O O O O Li Ca O O O O O Ca Ca O Ca Li Ca Ca", "tags": "000011001110110101010000001100001000010110110011101011110100011001001010111221221112122122212111212211112111122112121222212221112221122212121221111111111111111", "positions_angstrom": [[2.664, 7.051, 7.291], [5.564, 3.476, 7.762], [6.219, 0.589, 6.792], [2.446, 10.055, 8.702], [4.301, 2.19, 11.429], [9.865, 8.315, 11.996], [6.163, 3.412, 6.261], [1.375, 8.033, 5.258], [8.995, 6.394, 16.964], [6.552, 6.662, 9.799], [7.217, 10.125, 10.09], [8.824, 4.387, 7.08], [5.242, 6.255, 12.089], [3.158, 8.233, 14.492], [7.292, 1.156, 7.904], [0.137, 2.073, 12.126], [5.41, 6.345, 5.768], [3.987, 7.062, 9.706], [6.736, 7.254, 5.459], [0.291, 5.932, 11.345], [0.376, 8.959, 7.509], [8.032, 5.595, 7.759], [9.531, 3.603, 8.32], [0.558, 3.048, 8.342], [3.46, 4.846, 8.34], [6.916, 9.828, 6.057], [4.508, 2.893, 12.862], [8.314, 1.642, 17.811], [0.179, 8.973, 5.911], [4.008, 6.889, 5.074], [3.392, 2.081, 8.362], [5.607, 4.732, 5.444], [1.204, 1.688, 11.019], [7.649, 8.38, 6.25], [3.836, 6.4, 8.218], [9.908, 4.815, 5.939], [5.872, 1.86, 5.795], [8.816, 5.69, 15.481], [5.21, 6.528, 7.367], [9.087, 6.864, 9.746], [4.961, 2.564, 14.408], [7.77, 8.082, 7.86], [5.312, 7.083, 10.771], [7.738, 6.488, 14.593], [9.162, 8.438, 5.612], [3.307, 0.58, 7.74], [7.807, 6.811, 8.809], [0.841, 8.271, 9.88], [0.888, 0.182, 10.476], [0.934, 4.253, 5.833], [2.769, 1.631, 11.394], [4.21, 3.451, 8.626], [8.143, 0.699, 9.245], [5.156, 0.812, 11.269], [0.591, 9.687, 8.985], [6.21, 10.052, 11.36], [0.987, 2.714, 5.212], [4.561, 3.267, 10.231], [1.383, 4.032, 7.363], [1.86, 5.415, 5.2], [4.829, 0.07, 7.488], [1.008, 2.914, 9.873], [9.492, 10.278, 9.021], [2.594, 0.757, 6.285], [7.766, 3.491, 6.28], [6.488, 3.136, 14.481], [0.278, 0.039, 5.404], [2.464, 6.873, 5.671], [5.247, 8.733, 11.08], [0.528, 1.597, 7.593], [10.252, 7.348, 10.754], [1.073, 1.298, 6.064], [5.778, 6.073, 16.825], [8.612, 4.093, 15.792], [6.097, 5.465, 18.685], [2.429, 8.77, 22.505], [0.959, 8.773, 21.112], [4.942, 1.006, 14.764], [8.93, 8.781, 20.905], [2.431, 1.768, 22.505], [6.274, 8.878, 18.468], [0.12, 0.175, 19.174], [7.593, 3.995, 18.719], [1.284, 0.021, 22.926], [3.656, 5.162, 17.818], [2.43, 5.266, 22.503], [10.347, 3.519, 21.39], [0.627, 5.074, 17.522], [7.684, 5.271, 22.49], [3.728, 7.018, 22.875], [5.093, 7.02, 21.4], [1.07, 1.875, 18.632], [3.727, 0.019, 22.88], [5.239, 3.457, 19.237], [8.481, 0.553, 15.436], [2.249, 7.166, 15.456], [8.93, 1.77, 20.907], [5.786, 0.159, 19.256], [0.962, 5.268, 21.107], [5.091, 0.02, 21.402], [1.892, 5.268, 19.002], [10.345, 6.031, 14.982], [6.122, 9.557, 16.556], [3.159, 1.296, 17.532], [3.676, 8.774, 20.919], [2.48, 3.34, 18.892], [10.43, 8.852, 16.518], [10.41, 3.532, 19.326], [8.155, 9.363, 18.211], [6.206, 8.771, 21.106], [5.094, 3.519, 21.399], [7.7, 2.312, 15.928], [5.894, 2.138, 17.133], [6.208, 1.768, 21.113], [5.076, 7.135, 19.257], [10.349, 7.02, 21.388], [9.552, 10.489, 17.23], [8.981, 7.023, 22.858], [6.538, 0.018, 22.924], [7.683, 8.771, 22.491], [8.934, 5.272, 20.904], [3.963, 7.023, 16.945], [1.283, 3.52, 22.926], [8.979, 0.023, 22.868], [3.68, 1.767, 20.919], [0.333, 1.558, 16.925], [9.221, 5.214, 18.666], [4.596, 7.562, 14.913], [7.685, 1.769, 22.495], [10.345, 0.023, 21.392], [3.728, 3.516, 22.875], [4.308, 0.014, 16.423], [6.82, 2.003, 18.99], [6.208, 5.271, 21.105], [6.538, 3.524, 22.92], [1.286, 7.017, 22.921], [10.422, 6.773, 19.309], [8.978, 3.522, 22.861], [0.572, 7.019, 16.73], [3.68, 5.266, 20.919], [4.024, 3.127, 17.508], [0.962, 1.771, 21.11], [6.54, 7.022, 22.919], [7.604, 6.671, 19.033], [2.188, 7.136, 18.119], [2.819, 8.623, 19.204], [9.258, 0.048, 11.876], [4.096, 3.47, 15.468], [3.023, 9.663, 15.212], [2.626, 8.227, 12.986], [8.508, 1.868, 10.284], [7.09, 9.953, 12.686], [9.555, 3.786, 11.01], [7.27, 8.959, 14.741], [4.108, 8.877, 17.735], [5.733, 5.6, 14.181], [8.957, 8.052, 19.148], [2.872, 9.152, 10.91], [0.754, 6.96, 13.281]]}, "structure_after_r2SCAN": {"cell_angstrom": [10.5, 10.5, 28.0], "elements": "O O Si O Si O Si O O O O Si O Si O O Si O O O O O O Si O O O O Si O O O Si Si Si O O Si O O Si O Si O O Si Si O O Si O Si Si O Si Si O O O O O O O O O O O Si O O Si Si O O Hf Hf O O O Hf Hf O O O O Hf Hf O Hf O Hf Hf O O O O O O O Hf Hf O O O O O O O O O Hf Hf O O O Hf Hf O O Hf O Hf O O O O Hf O Hf Hf O Hf Hf O O O O O Hf O Hf O O O O Li Ca O O O O O Ca Ca O Ca Li Ca Ca", "tags": "000011001110110101010000001100001000010110110011101011110100011001001010111221221112122122212111212211112111122112121222212221112221122212121221111111111111111", "positions_angstrom": [[2.664, 7.051, 7.291], [5.564, 3.476, 7.762], [6.219, 0.589, 6.792], [2.446, 10.055, 8.702], [4.311, 2.198, 11.386], [10.037, 8.263, 12.03], [6.163, 3.412, 6.261], [1.375, 8.033, 5.258], [9.058, 6.593, 16.676], [6.529, 6.66, 9.778], [7.178, 10.112, 10.014], [8.824, 4.387, 7.08], [5.183, 6.275, 12.054], [3.261, 8.52, 14.345], [7.292, 1.156, 7.904], [0.203, 2.064, 12.134], [5.41, 6.345, 5.768], [3.978, 7.098, 9.686], [6.736, 7.254, 5.459], [0.344, 5.866, 11.21], [0.376, 8.959, 7.509], [8.032, 5.595, 7.759], [9.531, 3.603, 8.32], [0.558, 3.048, 8.342], [3.46, 4.846, 8.34], [6.916, 9.828, 6.057], [4.405, 3.031, 12.747], [8.374, 1.929, 17.536], [0.179, 8.973, 5.911], [4.008, 6.889, 5.074], [3.392, 2.081, 8.362], [5.607, 4.732, 5.444], [1.228, 1.67, 10.995], [7.649, 8.38, 6.25], [3.836, 6.4, 8.218], [9.908, 4.815, 5.939], [5.872, 1.86, 5.795], [8.939, 5.886, 15.187], [5.21, 6.528, 7.367], [9.049, 6.936, 9.792], [4.965, 2.81, 14.261], [7.77, 8.082, 7.86], [5.302, 7.112, 10.747], [7.831, 6.655, 14.322], [9.162, 8.438, 5.612], [3.307, 0.58, 7.74], [7.806, 6.815, 8.816], [0.865, 8.253, 9.845], [0.869, 0.179, 10.45], [0.934, 4.253, 5.833], [2.812, 1.557, 11.288], [4.21, 3.451, 8.626], [8.155, 0.678, 9.241], [5.223, 0.852, 11.309], [0.578, 9.672, 8.987], [6.249, 10.067, 11.331], [0.987, 2.714, 5.212], [4.597, 3.267, 10.199], [1.383, 4.032, 7.363], [1.86, 5.415, 5.2], [4.829, 0.07, 7.488], [1.02, 2.9, 9.864], [9.487, 10.254, 8.995], [2.594, 0.757, 6.285], [7.766, 3.491, 6.28], [6.483, 3.403, 14.273], [0.278, 0.039, 5.404], [2.464, 6.873, 5.671], [5.272, 8.759, 11.063], [0.528, 1.597, 7.593], [10.295, 7.327, 10.742], [1.073, 1.298, 6.064], [5.861, 6.367, 16.572], [8.747, 4.275, 15.402], [6.2, 5.78, 18.434], [2.472, 9.103, 22.242], [1.002, 9.106, 20.848], [5.009, 1.258, 14.62], [8.973, 9.114, 20.641], [2.474, 2.102, 22.241], [6.368, 9.202, 18.292], [0.189, 0.483, 18.908], [7.677, 4.315, 18.368], [1.326, 0.355, 22.662], [3.746, 5.488, 17.612], [2.473, 5.6, 22.239], [10.39, 3.853, 21.126], [0.73, 5.391, 17.308], [7.727, 5.605, 22.226], [3.771, 7.352, 22.612], [5.136, 7.354, 21.136], [1.154, 2.185, 18.381], [3.77, 0.353, 22.617], [5.326, 3.792, 19.003], [8.556, 0.81, 15.171], [2.381, 7.406, 15.276], [8.973, 2.104, 20.644], [5.862, 0.505, 19.012], [1.005, 5.602, 20.843], [5.134, 0.354, 21.139], [1.991, 5.616, 18.789], [10.468, 6.276, 14.743], [6.167, 9.841, 16.39], [3.186, 1.622, 17.367], [3.719, 9.108, 20.656], [2.528, 3.687, 18.683], [10.454, 9.118, 16.255], [10.445, 3.834, 19.072], [8.229, 9.69, 17.963], [6.248, 9.105, 20.843], [5.137, 3.853, 21.136], [7.759, 2.55, 15.669], [5.931, 2.429, 16.918], [6.251, 2.102, 20.849], [5.134, 7.441, 18.981], [10.392, 7.354, 21.125], [9.65, 10.794, 16.976], [9.024, 7.357, 22.594], [6.58, 0.352, 22.661], [7.726, 9.105, 22.228], [8.976, 5.606, 20.641], [4.059, 7.369, 16.801], [1.326, 3.854, 22.663], [9.022, 0.357, 22.604], [3.722, 2.101, 20.655], [0.42, 1.868, 16.675], [9.314, 5.519, 18.425], [4.719, 7.902, 14.766], [7.728, 2.103, 22.232], [10.388, 0.357, 21.129], [3.771, 3.849, 22.612], [4.355, 0.32, 16.284], [6.9, 2.329, 18.738], [6.251, 5.605, 20.842], [6.581, 3.857, 22.657], [1.329, 7.351, 22.657], [10.48, 7.118, 19.038], [9.021, 3.855, 22.597], [0.643, 7.307, 16.484], [3.722, 5.6, 20.656], [4.074, 3.447, 17.328], [1.004, 2.105, 20.847], [6.582, 7.356, 22.656], [7.68, 7.013, 18.773], [2.251, 7.474, 17.897], [2.791, 9.015, 18.966], [9.361, 0.02, 11.96], [4.116, 3.759, 15.293], [3.077, 9.941, 15.064], [2.746, 8.42, 12.843], [8.543, 1.823, 10.298], [7.174, 9.962, 12.621], [9.573, 3.738, 11.043], [7.329, 9.041, 14.681], [4.145, 9.232, 17.592], [5.783, 5.816, 14.155], [9.036, 8.38, 18.888], [2.938, 9.251, 10.812], [1.192, 6.775, 13.066]]}, "run_times": ["melt and quench of 2 cells with the learned potential PET-MAD, 64 runs (159 atoms): 1,928 to 5,851 s each on 4 vCPUs (AMD EPYC, Intel Xeon).", "r²SCAN relaxation, 124 runs (159 atoms): 124 to 1,254 s each on 16 vCPUs (AMD EPYC, Intel Xeon).", "HSE06 single point, 4 runs (159 atoms): 362 to 1,818 s each on 16 vCPUs (AMD EPYC, Intel Xeon)."]}